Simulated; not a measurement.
{"formula": "BaCd2As2", "space_group": "P-3m1", "property": "point defect", "of": {"defect": "Cd on Ba's site"}, "method": {"name": "HSE06 supercell at one k-point, with the atoms held where r²SCAN+rVV10 left them after a search in PBEsol, and corrected for its size", "program": "VASP 6.6.1, with our DFT code for the band gap and the permittivities, and pydefect 0.10.1 for the correction"}, "notes": ["Charges from +2 to −2 were calculated, in a supercell of 50 atoms whose images lie 11.0 Å apart. There, at one mean-value k-point, away from Γ, VASP relaxed 18 defect structures with PBEsol, and then, with r²SCAN+rVV10, the best at each charge that the defect held. A relaxation stops, often at its first step in the second functional, once it is predicted to gain under 4 meV more in the first or 8 meV in the second, and that gain is counted. One that runs out of steps may have up to 50 meV left. The size correction (after Kumagai and Oba) uses a static permittivity of 19 to 23 by axis.", "VASP then ran HSE06 on one of the defect's structures and on the perfect cell, with the atoms held. Those are the states that were stable in r²SCAN or might become so, and the hybrid hasn't tested any other charge. The valence-band top is the perfect cell's highest level, moved by r²SCAN's step from its k-point to the true top, and the gap of 1.0 eV is HSE06's by our DFT code.", "An electron that might trap itself beside it wasn't sought. Only the nearest neighbours are listed, so longer bonds may be left out."], "caution": "The crystal's structure or ground state is in some doubt; see the notes after the results.", "structure": {"cell": {"a": 4.521, "c": 7.688}, "sites": [["Ba", "1a", 0, 0, 0], ["Cd", "2d", "1/3", "2/3", 0.3708], ["As", "2d", "1/3", "2/3", 0.7367]], "relaxed_in": "r²SCAN+rVV10", "starting_structure": "a calculated one from the Materials Project"}, "values": {"host_band_gap_eV": 0.98, "stable_charges": [0], "transition_levels": []}, "ground_state": {"method": "r²SCAN+rVV10", "program": "our DFT code", "energy_above_hull_meV_per_atom": 0, "magnetic_order": "none"}, "notes_on_the_results": {"notes": ["The defect is neutral at every Fermi level, with no level found in the gap. No positive state was found to be stable in the gap. No negative state was found to be stable in the gap.", "Counting from the valence-band top, the study from r²SCAN+rVV10's energies, in the same gap, has no level in the gap.", "At a charge of 0, it has 3 As at 2.83 Å and 5 Cd at 3.30 to 4.02 Å, where Ba had 6 As at 3.30 Å and 6 Cd at 3.86 Å (of which 1 Cd is now 4.56 Å away and 3 As are now 3.76 Å away), and lies 0.8 Å off the site.", "The remaining notes are on the crystal's structure and ground state.", "Learned potentials relaxed some other structures of this formula and put them higher, and DFT didn't calculate them, so one may still be lower.", "At its size, the gap in r²SCAN+rVV10 is typically 20 to 40% too narrow, by our tests, and can be under half the real one."], "on_the_method": {"known_error": "This sort of defect wasn't checked systematically, but donors' levels deeper than 0.1 eV were 0.3 eV from measured ones on average, and anion vacancies' 0.5 eV."}}, "run_times": {"this_property": ["Our DFT code, r²SCAN single point, 2 runs (5 atoms): 4 s (75 k-points) and 6 s (320 k-points) on 4 vCPUs (AMD EPYC).", "Our DFT code, r²SCAN single point with band energies, 5 runs (5 atoms, 196 k-points): from 5 s (bands at 6 k-points) to 11 s (bands at 118 k-points) on 4 vCPUs (AMD EPYC), summing to 35 s.", "Our DFT code, HSE06 single point with band energies (5 atoms, 144 k-points, bands at 1 k-point): 22 s on 16 vCPUs (AMD EPYC).", "Our DFT code, r²SCAN single point with band energies (5 atoms, 196 k-points, bands at 4 k-points): 13 s on 4 vCPUs (Intel Xeon).", "Our DFT code, r²SCAN DFPT Γ-point phonons, permittivity and Born charges with their ground state (5 atoms, 320 k-points, 845-point k-mesh for the density and further k-points of its own for the field's response): 42 s on 16 vCPUs (AMD EPYC).", "pydefect, finite-size charge corrections, 16 runs: 2 to 3 s each on 4 vCPUs, summing to 38 s.", "Its runs, timed or not, include those on the perfect crystal, and the semilocal search for the defect's structures."]}}